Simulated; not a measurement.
{"formula": "CoIr3", "space_group": "I4/mmm", "property": "surface energy and work function", "of": {"face": "(0 0 1)", "terminations": ["2 Ir, with CoIr at 1.87 Å beneath it as cut", "CoIr, with 2 Ir at 1.87 Å beneath it as cut"]}, "method": {"name": "r²SCAN on a slab", "program": "dft", "known_error": "In our r²SCAN tests on four faces of Fe and Ni, work functions were 0.25 to 1.0 eV too low, and Fe's mean surface energy matched measurement; other magnets' are untested."}, "notes": ["The slab was started in the crystal's magnetic order, and no other was tried at the face.", "The surface stress is rough: in our test on one face of a metal, it went from 0.8 to 1.9 N/m with the mesh and the thickness.", "The moments are sizes, for each element's outermost atoms, however deep those lie. Each is within a sphere whose radius is about 0.4 of its atom's shortest bond, so a change in that bond at the face changes the value by that alone.", "The cut breaks 27.6 Co–Ir (2.67 Å) and 27.6 Ir–Ir (2.67 Å) bonds per nm², for the two new faces together.", "The slab's two sides differ, so its energy and stress are their means, and any pair of numbers is in the order of the terminations.", "The slab is bare and stoichiometric. A learned potential (PET-OMat) chose its cut and starting positions, from which r²SCAN relaxed it, with its middle held. A reconstruction may have been missed, and no other thickness was tried.", "The values leave out spin–orbit coupling.", "The remaining notes are on the crystal's structure and ground state.", "r²SCAN puts the magnetic metals Cr, Fe and Co too low in energy beside many of their compounds, so one that has been made can seem unstable, most of all where that element is among its competing phases.", "A non-collinear magnetic order, of which none was calculated, may be lower.", "r²SCAN can give a metal moments that are too large, or that the real one lacks, and can choose the wrong order."], "caution": "The crystal's structure or ground state is in some doubt; see the notes after the results.", "structure": {"cell": {"a": 3.804, "c": 7.494}, "sites": [["Co", "2a", 0, 0, 0], ["Ir", "2b", 0, 0, 0.5], ["Ir", "4d", 0, 0.5, 0.25]], "relaxed_in": "r²SCAN", "starting_structure": "a calculated one from the Alexandria database", "slab": {"atoms": 12, "thickness_A": 11.2, "surface_cell": {"a": 3.8, "b": 3.8, "gamma": 90.0}}}, "values": {"mean_surface_energy_J_per_m2": 3.1, "work_function_eV": [5.44, 5.22], "mean_tensile_surface_stress_averaged_over_directions_N_per_m": 3.8, "outer_atoms_move_out_from_slab_middle_A": [{"Ir": -0.06}, {"Co": 0.0, "Ir": -0.07}], "moment_within_spheres_of_topmost_atoms_μB": [{"Co": 2.16}, {"Co": 2.19}], "their_moment_within_spheres_in_the_crystal_μB": [{"Co": 2.08}, {"Co": 2.08}]}, "ground_state": {"method": "r²SCAN", "program": "dft", "energy_above_hull_meV_per_atom": 3, "magnetic_order": "ferromagnetic"}, "notes_on_the_results": {"notes": ["The remaining notes are on the crystal's structure and ground state.", "Learned potentials relaxed some other structures of this formula and put them higher, and DFT didn't calculate them, so one may still be lower."]}, "run_times": {"this_property": ["The learned potential PET-OMat, first guess at the structure, which DFT may not use (4 atoms): 9 s on 4 vCPUs (AMD EPYC).", "The learned potential PET-OMat, screening and relaxations of candidate slabs, 3 runs (at most 96 atoms): from 25 s (1 face) to 86 s (13 faces) on 16 vCPUs (AMD EPYC), summing to 2.3 min.", "r²SCAN relaxation in a fixed cell (20 atoms, 56 k-points, spin-polarised, cell with vacuum, 5 steps): 41 s on 16 vCPUs (AMD EPYC).", "r²SCAN relaxation in a fixed cell (32 atoms, 48 k-points, spin-polarised, cell with vacuum, 5 steps): 10 s on one H100 GPU.", "r²SCAN single point, 3 runs (spin-polarised): from 3.0 min (4 atoms, 3,960 k-points) to 4.2 min (8 atoms, 1,920 k-points) on 4 vCPUs (Intel Xeon 6975P-C), summing to 11 min.", "r²SCAN single point (32 atoms, 96 k-points, spin-polarised, cell with vacuum): 8 s on one H100 GPU.", "r²SCAN relaxation in a fixed cell, 2 runs (100 k-points, spin-polarised, cell with vacuum): 58 s (12 atoms, 5 steps) and 3.2 min (16 atoms, 6 steps) on 16 vCPUs (Intel Xeon).", "r²SCAN single point, 2 runs (225 k-points, spin-polarised, cell with vacuum): 38 s (12 atoms) and 2.2 min (16 atoms) on 16 vCPUs (Intel Xeon).", "r²SCAN single point, 2 runs (4 atoms, spin-polarised): 2.0 min (4,050 k-points) and 2.2 min (4,500 k-points) on 4 vCPUs (Intel Xeon).", "Together these used 3.7 vCPU-hours and 18 s of an H100.", "These runs were for 4 cuts of its faces together."]}}